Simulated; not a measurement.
{"title": "A matched pair for the selective deposition of Ru: Ru(EtCp)₂, with no inhibitor, on W(110) and on SiOCH", "precursor": "Ru(EtCp)₂ [bis(ethylcyclopentadienyl)ruthenium]", "co-reactant": "H₂ [hydrogen]", "series": ["Selective deposition: Ru(EtCp)₂ [bis(ethylcyclopentadienyl)ruthenium], with no inhibitor, on two surfaces. The first is each member in turn, and the second is methylated amorphous SiO₂ (a model of SiOCH), with 2.8 Si–CH₃ and 1.4 OH per nm²", "Selective deposition: each precursor, with no inhibitor, on two surfaces. The first is bare W(110), and the second is methylated amorphous SiO₂ (a model of SiOCH), with 2.8 Si–CH₃ and 1.4 OH per nm²"], "method": "Plane-wave PAW DFT, on periodic slabs. Learned potentials quenched any glass and proposed the poses and paths, and r²SCAN+rVV10 refined the lowest, so it gives the structures, bond lengths and charges. The other functionals' energies are single points on those structures, with hybrids only where the slab has a gap. A lower pose or path may exist, and only a few sorts of first reaction were searched.", "known_errors": "Such calculations failed our test of whether they predict a measured selectivity. A kinetic rule, which we fixed beforehand, turned their energies into a call of growth on one surface, on the other, or with no selectivity. It was right for 22 of 50 published cases (44%), where always saying “no selectivity” is right for 25. Of the 25 selective cases it got 6 and had 3 backwards, and it called 9 of the other 25 selective. Where all the functionals agreed it was right for 19 of 38. On 24 further cases it got 11, as does that same guess. This tests the slabs, the energies and that rule together, and says nothing of any one energy's accuracy. The simpler comparisons of rates that are given here weren't tested themselves, and neither they nor the methods' agreement should be read as a forecast of whether or where a film grows. Each surface is one small, ideal patch, which is taken to stay as it is. A rate is that of the most reactive site that was found, however scarce, so a face with few such sites can seem as reactive as one with many. Steps, grain boundaries, dirt, later reactions, the precursor's decomposition in the gas and the growth of nuclei are left out, so a ratio of first steps' rates isn't a film's selectivity. This method's transition states missed our check against measurements: r²SCAN+rVV10 put 18 of 19, mostly of small molecules on silicon and metals, lower against the gas than experiments do, and was off by 0.38 eV on average (76% of their mean size, or 3.7 decades in a rate at 250 °C), and rev-vdW-DF2 by 0.30 eV (59%). A second check judged r²SCAN+rVV10's mean errors by pass marks that we fixed beforehand. Its measurements are mostly of small molecules, and its desorptions mostly of weakly bound ones, near 200 K. The 55 free-energy barriers to desorption from metals were 22% off, mostly too high, which passes, but is no better than guessing one value for all (rev-vdW-DF2 was 30% off, mostly too low, and misses). Without Au and Ag r²SCAN+rVV10's error is 32%, which would miss. The 31 on bare oxides and graphite were 18% off, which passes (rev-vdW-DF2 was 29% off, and misses). The 20 prefactors of desorption were 1.5 decades off, mostly too high, which only just passes, but is no better than guessing one value for all. The 16 free-energy barriers to a first reaction on metals were 26% off, mostly too low, which misses (rev-vdW-DF2 was 26% off, mostly too low, and misses). The 14 free-energy barriers to a layer's decomposition on metals were 51% off, mostly too high, which misses, and is no better than guessing one value for all (rev-vdW-DF2 was 50% off, and misses). The worst was four times too high, in a perfect layer that left its fragments no free site, and 3 more layers gave no value. The 10 chances that a precursor reacts at a collision were 4.2 decades off, too high in 8, which misses, and is no better than guessing one value for all (rev-vdW-DF2 was 4.0 decades off, too high in 8, and misses). About half of those references are our estimates from the dose that saturates a face, whereas the calculation is for its best site. The 12 chances that H₂ or CH₄ reacts at a collision with a metal were 1.6 decades off, too high in 12, which passes (rev-vdW-DF2 was 1.0 decades off, too high in 10, and passes). The 43 full layers' densities were 27% off, which misses. On metals the outcome was right for 42 of 43 molecules that react on heating, and 18 of 27 that leave whole, which misses. Another 5 of its slowest cases hadn't ended. No rate was checked for a precursor of Mo, Ru or Hf, on a native oxide, or for any precursor on a layer. The SiOCH slab may not be in its lowest form. ", "definitions": "Energies are electronic ones, in eV, with no zero-point term. A binding energy, a top and a reaction energy count from the surface and the molecule apart, and are negative where they lie lower. A reaction's top is its highest saddle, or what stands in for one, and its products may lie higher still. Its barrier is that top above the whole molecule's bound state, as it's given. No barrier was searched between that state and the gas or a path's start, so the desorption barrier is taken as the binding's size. A reaction's values are those of the site where its path was followed, and its product may lie lower at another. A table of the fastest reaction's rates takes each method's own fastest at each temperature. A star marks what is bound to the surface, and ·H a molecule or ligand that has taken up a hydrogen.", "rates": {"about": "Rates are by transition-state theory, from each named method's energies on r²SCAN+rVV10's structures, with a value for each temperature. The spread is the range of the methods' logarithms. rev-vdW-DF2 and optB88-vdW are close kin, so their agreement shows little. Gases are ideal, with their translation, rigid rotation, symmetry number and spin. Calculated vibrations are r²SCAN+rVV10's harmonic ones, of the whole molecule and of the surface's light atoms that it engages. A small imaginary one counts as real, and any under 50 cm⁻¹ is raised to that. Estimated vibrations come from a rule of ours, which turns a gas's rigid motions into soft vibrations and is fitted to calculated ones, so their prefactors are only typical ones. On 919 calculated states, most of them outside that fit, it misses the free energy's thermal part by 12% on average (about 13-fold in a rate at 280 °C), and by far more with bulky ligands, so it's shifted to match a like calculated state where there is one. Every site is taken to cover 0.2 nm², to match the calculated one, to ignore its neighbours and to trap each molecule that strikes it while it's empty. Desorption follows from that by detailed balance. “At once” marks a constant over kT/h, about 10¹³ s⁻¹, where this theory fails and no spread is given. A reaction's rate is how fast an unreacted site is converted for good, if that were its only reaction. A product can fall back until its by-product leaves, or until a further step uses it up, which is assumed to take a second. Only the time that a site spends unreacted is counted, so a rate can exceed that step's. An H atom that splits off an arriving molecule on a metal is assumed not to return. The rate includes the wait for a molecule, so it can't exceed the collisions, and methods that all reach that limit may still differ on the barrier. Tunnelling, other conformers and a weakly bound molecule's free gliding are left out, so the spread isn't the whole error. These are single steps on an ideal face, and not rates of growth.", "celsius": [150, 250, 350], "pressures_Pa": {"precursor": 10, "co-reactant": 100}}, "surfaces": {"W(110)": {"is": "bare W(110)", "work_function_eV": {"r²SCAN+rVV10": 4.99}}, "SiOCH": {"is": "methylated amorphous SiO₂ (a model of SiOCH), with 2.8 Si–CH₃ and 1.4 OH per nm²", "note": "This is one patch of 1.5 nm² of one glass, whose sites differ from each other and from other patches'. It has strained small rings, and hollows about 5 Å deep. Its methyls are all on top, where a real low-k film also has them inside, and often pores.", "slab's_band_edges_from_the_vacuum_eV": {"r²SCAN+rVV10": {"highest_filled": -7.73, "lowest_empty": -1.43}, "HSE06-D3(BJ)": {"highest_filled": -8.57, "lowest_empty": -1.24}}}}, "precursor_on_the_clean_surfaces": {"W(110)": {"cell": "1.13 nm², 64 atoms before the gas, 3×3 k-points and 510 eV", "doubts": ["Some of these results are doubtful; see the notes after them."], "whole_molecule": {"held_by": "4 bonds between its Ru and the face's W and 10 bonds between its C and the face's W", "shortest_distances_Å": {"its Ru to the face's W": 2.47, "its C to the face's W": 2.15}, "its_most_stretched_bond": "Ru–C, by 53%", "bader_charge_of_the_bound_molecule_e": -2.19, "binding_energy_eV": {"r²SCAN+rVV10": -4.36, "rev-vdW-DF2": -3.82, "optB88-vdW": -3.54, "spread": "0.82 eV (19%)"}, "vibrations": "calculated"}, "fastest_reaction_by_r²SCAN+rVV10_at_250_C": {"equation": "Ru(EtCp)₂ → C₁₄H₁₇Ru* + H*, by C–H scission", "doubts": ["Some of these results are doubtful; see the notes after them."], "sort": "scission of one of its C–H bonds", "lengths_at_its_top_Å": {"C–H, parting": 1.49}, "bader_charge_of_the_gas's_atoms_at_its_end_e": -2.66, "vibrations": "calculated", "log10_prefactor_per_second_at_250_C": 13.3, "notes_on_the_results": {"doubts": ["On its path the molecule comes near its periodic image, so the values include that contact."]}}, "log10_rate_of_the_fastest_reaction_per_site_per_second": {"r²SCAN+rVV10": [4.2, 4.1, 4.1], "rev-vdW-DF2": [4.2, 4.1, 4.1], "optB88-vdW": [4.2, 4.1, 4.1], "spread": [0.0, 0.0, 0.0]}, "other_reactions": [{"equation": "Ru(EtCp)₂ → Ru(EtCp)* + EtCp*", "doubts": ["Some of these results are doubtful; see the notes after them."], "notes_on_the_results": {"doubts": ["At 250 °C its product mostly falls back.", "One of its bonds parts where no saddle was located, so its saddle is that of another stage.", "On its path the molecule comes near its periodic image, so the values include that contact."]}}], "notes_on_the_results": {"doubts": ["The bound molecule comes within 2.7 Å of its periodic image, so its energy includes that contact.", "The bound molecule has a bond far longer than in the gas (Ru–C, by 53%), so it's only loosely called whole. Its binding, and the barriers that count from it, are those of a molecule that has already opened or partly come apart."]}}, "SiOCH": {"cell": "1.45 nm², 109 atoms before the gas, 1×1 k-points and 540 eV", "whole_molecule": {"held_by": "no bond or hydrogen bond, going by distances", "shortest_distances_Å": {"its C to the face's H": 2.1}, "bader_charge_of_the_bound_molecule_e": 0.03, "binding_energy_eV": {"r²SCAN+rVV10": -0.84, "rev-vdW-DF2": -0.77, "optB88-vdW": -1.1, "HSE06-D3(BJ)": -0.97, "ωB97M-V": -0.9, "spread": "0.33 eV (39%)"}, "vibrations": "calculated", "desorption": {"log10_prefactor_per_second_at_250_C": 17.3, "log10_rate_constant_per_second": {"r²SCAN+rVV10": [8.6, 10.3, 11.4], "rev-vdW-DF2": [9.3, 10.9, 11.9], "optB88-vdW": [5.5, 7.8, 9.3], "HSE06-D3(BJ)": [7.0, 9.0, 10.3], "ωB97M-V": [7.8, 9.6, 10.8], "spread": [3.8, 3.1, 2.6]}}}, "fastest_reaction_by_r²SCAN+rVV10_at_250_C": {"equation": "O–H* + Ru(EtCp)₂ → O–Ru(EtCp)* + EtCpH", "doubts": ["Some of these results are doubtful; see the notes after them."], "sort": "exchange of its EtCp with the face's O–H", "lengths_at_its_top_Å": {"O–H, parting": 1.24, "H–C, forming": 1.35, "Ru–O, forming": 2.17}, "reaction_energy_with_the_by_product_in_the_gas_eV": {"r²SCAN+rVV10": 1.98, "rev-vdW-DF2": 1.89, "optB88-vdW": 1.57, "HSE06-D3(BJ)": 1.96, "ωB97M-V": 2.02, "spread": "0.45 eV (23%)"}, "desorption_barrier_of_the_by_product_eV": {"r²SCAN+rVV10": 1.73, "rev-vdW-DF2": 1.62, "optB88-vdW": 1.71, "HSE06-D3(BJ)": 1.57, "ωB97M-V": 1.57, "spread": "0.16 eV (9%)"}, "vibrations": "calculated", "log10_prefactor_per_second_at_250_C": 12.2, "notes_on_the_results": {"doubts": ["A stretch of its way has no located saddle, and a higher one may lie there."]}}, "log10_rate_of_the_fastest_reaction_per_site_per_second": {"r²SCAN+rVV10": [-18.6, -14.5, -11.5], "rev-vdW-DF2": [-17.8, -13.6, -10.9], "optB88-vdW": [-13.9, -10.6, -8.3], "HSE06-D3(BJ)": [-18.7, -14.3, -11.4], "ωB97M-V": [-19.5, -15.1, -12.5], "spread": [5.6, 4.5, 4.2]}}}, "co_reactant_on_the_clean_surface": {"W(110)": {"cell": "1.13 nm², 64 atoms before the gas, 3×3 k-points and 510 eV", "doubts": ["Some of these results are doubtful; see the notes after them."], "whole_molecule": {"held_by": "2 bonds between its H and the face's W", "shortest_distances_Å": {"its H to the face's W": 1.87}, "its_most_stretched_bond": "H–H, by 21%", "bader_charge_of_the_bound_molecule_e": -0.18, "binding_energy_eV": {"r²SCAN+rVV10": -0.57, "rev-vdW-DF2": -0.42, "optB88-vdW": -0.35, "spread": "0.22 eV (39%)"}, "vibrations": "calculated", "desorption": {"log10_prefactor_per_second_at_250_C": 14.7, "log10_rate_constant_per_second": {"r²SCAN+rVV10": [8.5, 9.7, 10.5], "rev-vdW-DF2": [10.3, 11.1, 11.7], "optB88-vdW": [11.1, 11.8, 12.3], "spread": [2.6, 2.1, 1.8]}}}, "fastest_reaction_by_r²SCAN+rVV10_at_250_C": {"equation": "H₂ → H* + H*", "sort": "scission of its H–H bond", "lengths_at_its_top_Å": {"H–H, parting": 1.04}, "bader_charge_of_the_gas's_atoms_at_its_end_e": -0.98, "barrier_eV": {"r²SCAN+rVV10": 0.03, "rev-vdW-DF2": 0.04, "optB88-vdW": 0.05, "spread": "0.02 eV"}, "top_eV": {"r²SCAN+rVV10": -0.55, "rev-vdW-DF2": -0.38, "optB88-vdW": -0.3, "spread": "0.25 eV (45%)"}, "reaction_energy_eV": {"r²SCAN+rVV10": -1.77, "rev-vdW-DF2": -1.44, "optB88-vdW": -1.34, "spread": "0.43 eV (24%)"}, "vibrations": "calculated"}, "log10_rate_of_the_fastest_reaction_per_site_per_second": {"r²SCAN+rVV10": [6.3, 6.2, 6.2], "rev-vdW-DF2": [6.3, 6.2, 6.1], "optB88-vdW": [6.2, 6.2, 6.1], "spread": [0.1, 0.0, 0.1]}, "notes_on_the_results": {"doubts": ["The bound molecule has a bond far longer than in the gas (H–H, by 21%), so it's only loosely called whole."]}}}, "co_reactant_on_what_the_precursor_leaves_at_250_C": {"SiOCH": {"the_fragment": "It's the product of O–H* + Ru(EtCp)₂ → O–Ru(EtCp)* + EtCpH. The fragment is taken as given. By r²SCAN+rVV10 at 250 °C and 10 Pa it forms at 10^-14.5 s⁻¹ for each site. That first reaction has doubts of its own. An atom that is called the face's may be the fragment's.", "cell": "1.45 nm², 125 atoms before the gas, 1×1 k-points and 540 eV", "whole_molecule": {"held_by": "2 bonds between its H and the face's Ru", "shortest_distances_Å": {"its H to the face's Ru": 1.72}, "its_most_stretched_bond": "H–H, by 15%", "bader_charge_of_the_bound_molecule_e": -0.03, "binding_energy_eV": {"r²SCAN+rVV10": -0.53, "rev-vdW-DF2": -0.43, "optB88-vdW": -0.41, "HSE06-D3(BJ)": -0.53, "ωB97M-V": -0.49, "spread": "0.12 eV (23%)"}, "vibrations": "calculated", "desorption": {"log10_prefactor_per_second_at_250_C": 15.3, "log10_rate_constant_per_second": {"r²SCAN+rVV10": [10.1, 11.1, 11.8], "rev-vdW-DF2": [11.3, 12.1, 12.6], "optB88-vdW": [11.5, 12.2, 12.7], "HSE06-D3(BJ)": [10.1, 11.1, 11.8], "ωB97M-V": [10.6, 11.5, 12.1], "spread": [1.4, 1.1, 0.9]}}}, "fastest_reaction_by_r²SCAN+rVV10_at_250_C": {"equation": "Ru(EtCp)* + H₂ → RuH* + EtCpH", "doubts": ["Some of these results are doubtful; see the notes after them."], "sort": "transfer of its hydrogen to the fragment's EtCp", "lengths_at_its_top_Å": {"H–H, parting": 2.02, "H–C, forming": 1.5, "Ru–H, forming": 1.54}, "reaction_energy_with_the_by_product_in_the_gas_eV": {"r²SCAN+rVV10": 3.14, "rev-vdW-DF2": 3.48, "optB88-vdW": 3.49, "HSE06-D3(BJ)": 3.05, "ωB97M-V": 3.08, "spread": "0.44 eV (14%)"}, "the_same_with_the_product_settled_to_a_lower_form_which_the_rates_do_not_use_eV": {"r²SCAN+rVV10": 3.03, "rev-vdW-DF2": 3.35, "optB88-vdW": 3.36, "HSE06-D3(BJ)": 2.93, "ωB97M-V": 2.91, "spread": "0.45 eV (15%)"}, "desorption_barrier_of_the_by_product_eV": {"r²SCAN+rVV10": 3.23, "rev-vdW-DF2": 3.51, "optB88-vdW": 3.51, "HSE06-D3(BJ)": 3.06, "ωB97M-V": 2.91, "spread": "0.60 eV (19%)"}, "vibrations": "calculated", "log10_prefactor_per_second_at_250_C": 13.3, "notes_on_the_results": {"doubts": ["By r²SCAN+rVV10 at 250 °C its product mostly falls back, so its rate rests on the assumed further step, and would be higher if that is quicker.", "Another proposed path, which might be lower, came to nothing in DFT.", "The total spin changes on its way, and that crossing wasn't calculated."]}}, "other_reactions": [{"equation": "Ru(EtCp)* + H₂ → RuH(EtCp)* + H*, with that H on an atom that held the fragment", "doubts": ["Some of these results are doubtful; see the notes after them."], "r²SCAN+rVV10": {"reaction_energy_eV": 0.22}, "notes_on_the_results": {"doubts": ["At 250 °C its product mostly falls back.", "Its reaction energy is that of a lower form of the product, to which no way was calculated."]}}]}}, "comparison": {"about": "These are calculated steps on ideal slabs, and no forecast of whether or where a film grows, even where the methods agree. A rule that we built on such steps called 22 of 50 published cases of selective deposition rightly (44%), where always saying “no selectivity” gets 25. What follows comes from the same states as the rates above. The precursor's uptake is how often an empty site gains it for at least a second. Where the bound molecule stays that long, every collision is assumed to count, less any that a calculated saddle before that state turns back. Otherwise it's the collisions times the chance of its likeliest reaction that leaves its central atom there. It has a range where a product can fall back or carry that atom off, or where the whole molecule, if it ignored its neighbours, would fill most sites but leaves within a second, as the further step that uses that state up takes a second or no time. Where r²SCAN+rVV10 has a by-product leave within that second, its calculated exit is the further step, and gives no range.", "log10_of_the_precursor's_uptake_on_W(110)_over_that_on_SiOCH": {"r²SCAN+rVV10": ["18.8 to 22.8", 18.6, 15.6], "rev-vdW-DF2": ["19.1 to 22.0", 17.8, 15.0], "optB88-vdW": ["14.4 to 18.1", 14.7, 12.4], "spread": [4.7, 3.9, 3.2]}, "at_250_C": "By r²SCAN+rVV10, on W(110) the precursor binds by 4.4 eV and stays, and is assumed to be taken up at every collision, which is an upper limit, as any barrier on its way in is left out. On W(110) its bound state already has a bond far longer than in the gas, and so is partly reacted. On SiOCH the precursor is taken up by reacting (O–H* + Ru(EtCp)₂ → O–Ru(EtCp)* + EtCpH), at under 10^-10 s⁻¹. On SiOCH part of that reaction's way has no calculated top, so the rate may be too high. Its calculated uptake is at least tenfold faster on W(110) by all 3 methods."}, "run_times": {"about": "Measured hours of all the calculations that this pair draws on, most of which other records share. A card is a GPU.", "programs": ["dft", "dft", "PET-MAD-S 1.6.0", "dft-python", "simple-dftd3 1.7"], "r²SCAN+rVV10": {"core_hours": 532.5, "card_hours": 0.04}, "rev-vdW-DF2": {"core_hours": 32.91}, "optB88-vdW": {"core_hours": 30.94}, "HSE06-D3(BJ)": {"core_hours": 10.07, "card_hours": 0.12}, "ωB97M-V": {"core_hours": 32.08, "card_hours": 0.28}, "searches, and other runs": {"core_hours": 172.76, "card_hours": 0.1}}}